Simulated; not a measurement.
{"formula": "Sc3CuZn2", "space_group": "Cmmm", "property": "Bader charges", "method": {"name": "r²SCAN, with Bader's analysis of the density", "program": "our DFT code", "known_error": "In our tests on over 100 crystals, our DFT code's and VASP's mean charges of an element differed by 0.01 e in the median, and by about 0.3 e at most, in perchlorates, where our DFT code's match a calculation with all the electrons."}, "notes": ["A Bader charge is not an oxidation state: in a salt it's usually smaller, and in an alloy it also counts how the atoms share the space.", "Our own script averages the atoms' charges, and gives any maximum of the density on a bond between two like atoms of a non-metal or metalloid to those atoms.", "Electrons between the atoms, as in an electride, count as an atom's unless the density has a maximum there."], "structure": {"cell": {"a": 4.675, "b": 13.994, "c": 3.296}, "sites": [["Sc", "2a", 0, 0, 0], ["Sc", "4i", 0, 0.3382, 0], ["Cu", "2c", 0.5, 0, 0.5], ["Zn", "4j", 0, 0.1704, 0.5]], "relaxed_in": "r²SCAN", "starting_structure": "a calculated one from the Alexandria database"}, "values": {"mean_charges_e": {"Sc": 1.47, "Cu": -1.61, "Zn": -1.4}, "mean_basin_volumes_Å3": {"Sc": 12.0, "Cu": 23.8, "Zn": 23.9}}, "ground_state": {"method": "r²SCAN", "program": "our DFT code", "energy_above_hull_meV_per_atom": 5, "magnetic_order": "none"}, "run_times": {"this_property": ["Our DFT code, r²SCAN single point with Bader charges (6 atoms, 864 k-points): 22 s on 4 vCPUs (AMD EPYC)."]}}